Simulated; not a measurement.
{"material": "amorphous Ge₆Se₉₄", "nominal_atomic_percent": {"Ge": 6.0, "Se": 94.0}, "how_its_cells_were_made": "A learned potential (a NEP) cooled 6 melts of about 100 atoms (starting temperature 1200 K) at 0.7 K/ps, under 0.3 GPa, and another, PET-MAD, annealed them. VASP, in r²SCAN+rVV10 without spin, then relaxed each glass's atoms and volume at 0 K. The melts were cooled under a load, which was chosen to bring six trial glasses near their measured densities. So fast a quench leaves more disorder than a real glass has, and the composition may really crystallise or unmix.", "cells": 6, "density": {"method": "The volume that VASP's r²SCAN+rVV10 gave after the learned potential's quench.", "known_error": "It was about 4% under the measured density in 32 chalcogenide glasses and films.", "g_per_cm3": 4.16}, "thermal_conductivity": {"method": "Calculated by the harmonic theory of Allen and Feldman, in r²SCAN+rVV10 without spin, by our plane-wave PAW DFT code. That relaxed each cell's atoms again at its volume, to 0.003 eV/Å, and found its force constants by perturbation theory, at 300 eV and Γ. They were interpolated to 4×4×4 wavevectors, with the long-ranged forces of the Born charges. Those forces are left out in cells 2 and 4, where the filled and empty levels at that k-point, which may be a defect's, lie within 0.5 eV, and the levels there are smeared by 0.05 eV. A mode's diffusivity sums its couplings to the others by the heat flux, and we gave that sum's delta function a Gaussian's standard deviation of 0.35 meV, which is four spacings of the lower half of the modes. The modes have Bose–Einstein statistics, and the structure is frozen at every temperature. Anharmonicity, the long free paths of sound waves, any electrons' heat and a film's interfaces are left out.", "known_error": "It usually reads low, and it failed its check on changes. For about 35 chalcogenide glasses and films at room temperature, it gave a median of about 0.75 of the measured value, and 0.6 to 1.15 for eight in ten. Most bulk selenides read about 0.7, as did Ge₂Sb₂Te₅, the best-measured film, while one laboratory's films and two Te-rich glasses mostly read high. It followed the changes among bulk Ge–Ga–Se glasses, but among like tellurides it did worse than assuming none. Other temperatures are unchecked, and many such glasses soften or crystallise below 600 K.", "numerical_tests": "In tests on about ten chalcogenide cells, another k-point moved the value at 300 K by up to 4%, and the recommended 500 eV by about 1% at most. Leaving out the Born charges' forces lowered it by 2 to 6%. VASP's force constants, with our own sum, gave 7% more in one cell. Twice the atoms moved GeSe₂'s by −1 ± 3%.", "at_300_k_w_per_m_k": 0.126, "its_standard_error_over_the_cells": 0.002, "by_cell_at_300_k_w_per_m_k": {"1": 0.121, "2": 0.119, "3": 0.134, "4": 0.127, "5": 0.127, "6": 0.131}, "thermal_diffusivity_at_300_k_mm2_per_s": 0.101, "by_temperature_w_per_m_k": {"100 K": 0.117, "150 K": 0.123, "200 K": 0.125, "250 K": 0.126, "300 K": 0.126, "400 K": 0.127, "500 K": 0.127, "600 K": 0.128}}, "minimum_thermal_conductivity": {"method": "Cahill and Pohl's formula, for comparison, with the speeds of sound from Voigt's averages of VASP's r²SCAN+rVV10 elastic constants. For those a learned potential proposed how the ions follow a strain.", "known_error": "It reads high. For about 35 chalcogenides, the value at 300 K was a median 1.3 times the measured one, and 1.1 to 2.1 for eight in ten. Such cells' Young's moduli average about 14% under the measured ones, so the speeds are probably a little low.", "longitudinal_and_transverse_speeds_km_per_s": [1.94, 1.02], "at_300_k_w_per_m_k": 0.22, "at_high_temperature_w_per_m_k": 0.22}, "thermodynamics": {"method": "Our harmonic sums over the same r²SCAN+rVV10 modes of our DFT code, at constant volume.", "known_error": "They weren't checked against measurements. They leave out anharmonicity, expansion, the glass transition and the configurational entropy.", "heat_capacity_j_per_g_k": {"100 K": 0.228, "150 K": 0.267, "200 K": 0.286, "250 K": 0.296, "300 K": 0.302, "400 K": 0.309, "500 K": 0.312, "600 K": 0.313}, "vibrational_entropy_at_300_k_j_per_k_and_mole_of_atoms": 44.3, "zero_point_energy_mev_per_atom": 24.8}, "vibrations": {"method": "Our sums over the same harmonic r²SCAN+rVV10 modes and Allen–Feldman diffusivities of our DFT code, with the cells pooled. A participation ratio is 1 where all atoms share a mode's energy equally.", "known_error": "They weren't checked against measurements. In four cells of various glasses, VASP's wavenumbers agreed within about 5 cm⁻¹ (root mean square). So small a cell describes the lowest band poorly, and overstates a localised mode's participation ratio.", "columns": ["per cent of the modes", "their mean diffusivity in mm²/s", "per cent of the conductivity at 300 K", "their mean participation ratio at Γ", "per cent of the infrared intensity at Γ, by the Born charges of cells 1, 3, 5 and 6"], "by_wavenumber_per_cm": {"0 to 20": [4.4, 0.355, 16.2, 0.46, 0.2], "20 to 40": [12.0, 0.228, 28.5, 0.5, 1.3], "40 to 60": [12.1, 0.165, 20.6, 0.46, 2.2], "60 to 80": [10.1, 0.124, 12.9, 0.42, 3.4], "80 to 100": [9.2, 0.093, 8.7, 0.39, 4.6], "100 to 120": [8.8, 0.065, 5.8, 0.34, 4.4], "120 to 140": [7.1, 0.036, 2.6, 0.23, 4.1], "140 to 160": [1.2, 0.012, 0.1, 0.12, 0.5], "160 to 180": [0.3, 0.012, 0.0, 0.04, 0.0], "180 to 200": [2.3, 0.006, 0.1, 0.05, 3.0], "200 to 220": [3.8, 0.015, 0.6, 0.1, 7.2], "220 to 240": [5.9, 0.014, 0.8, 0.11, 12.8], "240 to 260": [9.1, 0.017, 1.4, 0.14, 20.4], "260 to 280": [9.8, 0.014, 1.3, 0.12, 18.4], "280 to 300": [3.4, 0.007, 0.2, 0.06, 15.3], "300 to 320": [0.6, 0.001, 0.0, 0.04, 2.2]}}, "dielectric_response": {"method": "Perturbation theory in r²SCAN+rVV10 by our DFT code, on one shifted k-point, with the ions' part from the harmonic modes at Γ. One soft mode can dominate that part in a cell, so these are medians over cells 1, 3, 5 and 6.", "known_error": "These weren't checked against measurements, and defect levels in a quenched cell's gap can inflate them. In 99 chalcogenide cells the electronic constant was a median 6% above that of a method in VASP, and the static one 9%. In cell 3, the program warned that the k-points may be too few for this response.", "electronic_dielectric_constant": 7.09, "static_dielectric_constant": 8.54, "mean_born_charges_e": {"Ge": 2.36, "Se": -0.15}}, "run_times": ["r²SCAN+rVV10 relaxation, perturbation theory with a field and Allen–Feldman sums in our DFT code, 4 runs (100 atoms): 1,154 to 1,399 s each on 16 vCPUs (AMD EPYC).", "r²SCAN+rVV10 relaxation, perturbation theory and Allen–Feldman sums in our DFT code, 2 runs (100 atoms): 1,291 to 1,348 s each on 16 vCPUs (AMD EPYC)."]}